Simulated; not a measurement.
{"formula": "Mg2FeO3", "space_group": "Cm", "property": "orbital make-up of the electronic states", "method": {"name": "r²SCAN+U (U = 2.5 eV on Fe), with Löwdin's projections of the states", "program": "our DFT code", "known_error": "In our tests on eleven compounds of Cr to Ni, VASP's U, which acts on other orbitals than our DFT code's, gave the d states 1 to 9 points more of the valence edge, in one made the lowest empty state another band's, and moved the d states' centre up by up to 0.4 eV and the anion's p down by up to 0.6 in the five where those were compared, while another choice of orbitals often changes a share by 10 to 60% of itself."}, "notes": ["Our DFT code projects the states on free atoms' orbitals, made orthogonal by Löwdin's method, and our own script averages over energy, so counts and shares are approximate.", "A shell's centre is the mean energy of the middle 80% of its filled states, over all its element's atoms, and its marks are the means around their 10% and 90% points. Its count includes its share of the bonds, so a formally empty shell has one too.", "What a shell has below the lowest energy that is counted, as in the 2s bands of N, O and F, is left out, so its count can be short.", "Energies are from the valence-band top, and states are counted down to −12 eV. A shell may have gaps between its marks, so its centre is a mean and needn't be a level. Weight in a distant band can pull a mark far out, and the centre too.", "The U lowers the filled states of the shell that it acts on and raises the empty ones, so these figures depend on its size.", "The shares of the highest filled and the lowest empty state are means over any states that are degenerate with them. Those within 0.3 eV can differ, since a flatter band nearby can outweigh that state.", "The rest of the states lies in shells that aren't named, such as most elements' outer s, or in no orbital, as between the atoms. At the lowest empty state it is so large that the named shells are a poor description. Most metals' empty p shells aren't projected on, so their neighbours' counts and shares take in part of that weight.", "The remaining notes are on the crystal's structure and ground state.", "In our tests on oxides, the gap in r²SCAN with a U missed measured ones by 0.5 eV on average, and was about as often too wide as too narrow.", "r²SCAN+U can choose the wrong magnetic order, or give one to a crystal that really has none.", "With a U, an order of the d orbitals can distort a crystal far more than it really does."], "caution": "The crystal's structure or ground state is in some doubt; see the notes after the results.", "structure": {"cell": {"a": 5.225, "b": 8.972, "c": 5.249, "beta": 110.29}, "sites": [["Mg", "2a", 0, 0, 0], ["Mg", "2a", 0.4919, 0, 0.508], ["Mg", "4b", 0.4928, 0.3323, 0.4969], ["Fe", "4b", 0.4888, 0.1681, 0.0002], ["O", "2a", 0.2298, 0, 0.7391], ["O", "2a", 0.7399, 0, 0.2454], ["O", "4b", 0.2429, 0.1623, 0.2642], ["O", "4b", 0.252, 0.3345, 0.7441]], "relaxed_in": "r²SCAN+U (U = 2.5 eV on Fe)", "starting_structure": "a calculated one from the Alexandria database"}, "values": {"filled_shells": {"Fe 3d": {"electrons_per_atom": 6.2, "centre_eV": -3.43, "lower_mark_eV": -6.1, "upper_mark_eV": -0.3}, "O 2p": {"electrons_per_atom": 5.4, "centre_eV": -3.94, "lower_mark_eV": -6.0, "upper_mark_eV": -1.9}}, "shares_within_0.3_eV_of_the_valence_band_top_percent": {"Fe 3d": 86, "O 2p": 12, "the rest": 1}, "shares_within_0.3_eV_of_the_conduction_band_bottom_percent": {"Fe 3d": 89, "O 2p": 4, "the rest": 7}, "shares_of_the_highest_filled_state_percent": {"Fe 3d": 85, "O 2p": 14, "the rest": 1}, "shares_of_the_lowest_empty_state_percent": {"Fe 3d": 2, "O 2p": 2, "the rest": 96}}, "ground_state": {"method": "r²SCAN+U", "program": "our DFT code", "energy_above_hull_meV_per_atom": 14, "magnetic_order": "antiferromagnetic"}, "notes_on_the_results": {"notes": ["The remaining notes are on the crystal's structure and ground state.", "The crystal's relaxation began in space group C2/m with 12 atoms in the primitive cell, and didn't keep that symmetry.", "The lowest calculated mixture of competing phases rests on the fitted energy of Fe, with which that metal's compounds are usually off by 0.1 eV for each of its atoms, and seldom by over 0.3. Alloys and other metal-rich compounds of Fe are left out in r²SCAN+U, and one of them might lower the mixture.", "The electrons with a U may settle in several states, and this is the lowest that a search found in this cell."]}, "run_times": {"this_property": ["Our DFT code, r²SCAN+U single point with density of states (24 atoms, 75 k-points, 924-point k-mesh for the density of states, spin-polarised): 1.8 min on 16 vCPUs (AMD EPYC)."]}}